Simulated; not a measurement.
{"title": "CH₃* + H* → CH₄(g), at two neighbouring rebonded atoms at a step's foot (Ge–CH₃ and Ge–H) on Si(001)-2×1 with rebonded SB steps", "sort": "recombinative desorption", "process": "epitaxy on Si from the vapour, or its doping, pretreatment or contamination", "equation": "CH₃* + H* → CH₄(g)", "surface": "Si(001)-2×1 with rebonded SB steps: a strip of the top layer, three dimers long, that repeats every eight surface spacings. The steps cross its dimer rows, and the lower terrace's first atoms are bonded to their edges. It is clean but for the reacting site. The site is two neighbouring rebonded atoms at a step's foot (Ge and Ge), of which the first bears CH₃ and the second H. In the equation, * marks a group on the surface.", "series": [{"series": "recombinative desorption, as the face changes (reaction: CH₃* + H* → CH₄(g); crystal: Si; cover of the other sites: none; site's atoms: Ge and Ge)", "what_changes": "the face", "here": "(001)-2×1 with rebonded SB steps, at two neighbouring rebonded atoms at a step's foot (Ge–CH₃ and Ge–H)"}, {"series": "recombinative desorption, as the reaction changes (crystal: Si; face: (001)-2×1 with rebonded SB steps; cover of the other sites: none; site: two neighbouring rebonded atoms at a step's foot; site's atoms: Ge and Ge)", "what_changes": "the reaction", "here": "CH₃* + H* → CH₄(g), at two neighbouring rebonded atoms at a step's foot (Ge–CH₃ and Ge–H)"}, {"series": "recombinative desorption, as the site's atoms change (reaction: CH₃* + H* → CH₄(g); crystal: Si; face: (001)-2×1 with rebonded SB steps; cover of the other sites: none; site: two neighbouring rebonded atoms at a step's foot)", "what_changes": "the site's atoms", "here": "at two neighbouring rebonded atoms at a step's foot (Ge–CH₃ and Ge–H)"}, {"series": "recombinative desorption, as the cover of the other sites changes (reaction: CH₃* + H* → CH₄(g); crystal: Si; face: (001)-2×1 with rebonded SB steps; at two neighbouring rebonded atoms at a step's foot (Ge–CH₃ and Ge–H))", "what_changes": "the cover of the other sites", "here": "none"}, {"series": "recombinative desorption, as the site changes (reaction: CH₃* + H* → CH₄(g); crystal: Si; face: (001)-2×1 with rebonded SB steps; cover of the other sites: none; site's atoms: Ge and Ge)", "what_changes": "the site", "here": "at two neighbouring rebonded atoms at a step's foot (Ge–CH₃ and Ge–H)"}], "method": {"slab": "The slab has 7 atomic layers, and was built at the bulk's r²SCAN+rVV10 lattice constants. Its lowest two layers are held, as is the underside's ending of H. The top's reconstruction and cover were chosen, and weren't tested against others. For this record DFT relaxed all but the 128 held atoms of the slab's 273 (Ge₂Si₂₀₂CH₆₈), in a periodic cell of 15.37 by 30.75 Å at 90° (4.73 nm²) that is 22.5 Å high.", "dft": "Plane-wave PAW DFT in our DFT code, with a cutoff of 510 eV (around which the plane waves fade out), the single k-point (0.25, 0.25), Gaussian smearing of 0.02 eV and a dipole correction. Each gas is one molecule in a box, at the same cutoff. Structures were converged on r²SCAN+rVV10's own forces, to 0.03 eV/Å unless a doubt says otherwise, by our optimiser, in which a learned potential only chooses the next point. Each energy is then a single point with a search for lower electronic states, magnetic ones included. The values in HSE06-D3(BJ), rev-vdW-DF2 and RPBE are such single points on r²SCAN+rVV10's structures, and not those methods' own minima or saddles. RPBE has no dispersion term, so can put a state that dispersion binds, as it does a large adsorbed molecule, far too high.", "search": "Paths were searched with the potential PET-MAD (PET-MAD-S 1.6, learned from r²SCAN without spin), with D3(BJ) added. From 1 choice of reacting atoms it relaxed 96 poses with the bonds half made, tried to climb from 2 of them to saddles, and drove the bonds from 10 other starts, and found 10 paths, repeats included. 2 of the lowest paths were then tried in DFT. The record gives one that runs downhill from the gas if there is one, and otherwise the lowest, preferring those without side reactions. Each saddle has a negative curvature in DFT, and was followed down on both sides. A lower path, or another reaction altogether, may exist.", "zero_point_terms": "They are harmonic, from the vibrations of 12 atoms at and around the reacting bonds, with all the others held. Each is for r²SCAN+rVV10's own states, and needn't suit a method whose value is between others.", "warnings": "The optimiser's points go through the program's interface for dynamics, which can warn of a trajectory's energy whenever the search jumps to an unrelated structure. A real change of electronic state at a given structure shows against its single point, and is then listed as a doubt."}, "known_errors": ["This sort of step missed our check against measurements. Against 6 measured barriers to the desorption of H₂ from Si, Ge and diamond, and of HCl and HBr from Ge, with zero-point terms added and the lowest of our mechanisms for each, r²SCAN+rVV10 was off by 0.33 eV on average (15% of their mean size), and too high in 4. On the same structures the error was 0.34 eV (15%) in HSE06-D3(BJ), 0.43 eV (19%) in rev-vdW-DF2, 0.49 eV (21%) in RPBE. Of 8 differences over 0.3 eV between those cases, r²SCAN+rVV10 had the right sign in 8, and was off by 0.63 eV (39%) on average. Most of the references rest on desorption peaks with an assumed prefactor, and are uncertain by about 15%. The largest misses, on diamond, are each for one mechanism. ", "In 94 random steps of this kind, a second search with two to four times the tries found a path more than 0.1 eV lower, or one with no barrier, in 6, where barriers averaged 1.0 eV. Six slower ones hadn't ended, and neither search can find a mechanism that wasn't among its routes.", "On our structures, mostly of non-metals, VASP's single points repeated 133 of r²SCAN+rVV10's barriers to 0.008 eV on average (1% of their mean size), and 159 reaction energies to 0.012 eV (1%). A finer k-mesh moved such values by under 0.01 eV on average (under 1%), and by 0.17 eV at most.", "Energies are electronic ones, extrapolated to no smearing, with no zero-point, thermal or entropy terms and no spin–orbit coupling. They hold for this slab and coverage, and the slab's size wasn't varied for this case."], "doubts": ["Some of these results are doubtful; see the notes after them."], "reacting_bonds": {"site_and_mechanism": "the two groups join and leave", "bonds_to_form": ["C270–H269"], "bonds_to_break": ["Ge23–C270", "Ge24–H269"]}, "outcome": "Two saddles were found on the path.", "values": [{"quantity": "barrier", "definition": "The energy of saddle 2 less that of intermediate 2. It's the path's largest rise from a minimum to a later saddle.", "eV": null, "withheld_because": ["The single point of intermediate 2, whose energy is the one used, lies 0.25 eV below the run that made its structure, so the two are probably in different electronic states."]}, {"quantity": "reverse barrier", "definition": "The energy of saddle 1 less that of intermediate 2. It's the largest such rise on the way back from the path's end.", "eV": null, "withheld_because": ["The single point of intermediate 2, whose energy is the one used, lies 0.25 eV below the run that made its structure, so the two are probably in different electronic states."]}, {"quantity": "reaction energy", "definition": "The energy of the products apart less that of the surface before the step. It's negative where the step releases energy. The surface after is the lowest of 3 relaxed forms.", "eV": {"r²SCAN+rVV10": 1.13, "HSE06-D3(BJ)": 1.09, "rev-vdW-DF2": 0.8, "RPBE": 0.45}, "agreement": "The slab's 3 methods with dispersion agree on the sign, and span 0.33 eV, or 29% of r²SCAN+rVV10's value. RPBE, without dispersion, has the same sign as r²SCAN+rVV10.", "zero_point_term_to_add_eV": {"r²SCAN+rVV10": 0.0}}, {"quantity": "reaction energy before anything leaves", "definition": "The energy of the path's end less that of the surface before the step.", "eV": {"r²SCAN+rVV10": 1.11, "HSE06-D3(BJ)": 1.08, "rev-vdW-DF2": 0.78, "RPBE": 0.72}, "agreement": "The slab's 3 methods with dispersion agree on the sign, and span 0.33 eV, or 30% of r²SCAN+rVV10's value. RPBE, without dispersion, has the same sign as r²SCAN+rVV10.", "zero_point_term_to_add_eV": {"r²SCAN+rVV10": 0.02}}, {"quantity": "desorption energy of what leaves", "definition": "The energy of the products apart less that of the path's end. It includes the surface's relaxation afterwards, and no barrier to it was searched for.", "eV": {"r²SCAN+rVV10": 0.02, "HSE06-D3(BJ)": 0.01, "rev-vdW-DF2": 0.01, "RPBE": -0.27}, "agreement": "The slab's 3 methods with dispersion agree on the sign, and span 0.01 eV.", "zero_point_term_to_add_eV": {"r²SCAN+rVV10": -0.03}}], "notes": ["Where two minima follow each other on the path, the saddle between them wasn't located. They can differ in conformation or in bonding.", "No rate is given, since the barrier or the vibrations that were calculated don't support one.", "HSE06-D3(BJ)'s values are less sure, since the program warned of the surface before the step, saddle 1, intermediate 2, saddle 2, the path's end and the surface after the step (dispersion reference change).", "In rev-vdW-DF2 the atoms' moments differ much from r²SCAN+rVV10's in the surface after the step.", "In RPBE the atoms' moments differ much from r²SCAN+rVV10's in the surface after the step."], "states": {"about": "All of these are r²SCAN+rVV10's, unless a key names another method. An atom's number is its place in the cell, and a bonded neighbour is any atom within about 1.3 times the sum of the covalent radii, which at a saddle can be a mere contact. Energies count from the surface before the step, with any arriving gas far away. An imaginary wavenumber is from DFT's curvature along a direction that the optimiser's model gave, so its size is a lower limit. Stiff vibrations are the harmonic ones above 1300 cm⁻¹, of the atoms around the reacting bonds alone. Bader's charges are left out where their basins were doubtful, and on a slab with covalent bonds between like atoms, where their signs can mislead. Löwdin's are on another scale, and are too positive by the electrons that their orbitals miss, as their mean shows. Atoms' moments are Hirshfeld's. A slab's gap and edges are those of the whole thin slab at its k-points, surface states and underside included, so they aren't the material's own. Those points omit Γ, so they can overstate even the slab's gap, and serve only to compare states. Where a molecule has no bound empty level, its LUMO is a state of its box. The dipole is the whole cell's, and is positive where its positive end is on top.", "in_order": [{"state": "the surface before the step", "is": "a minimum", "energy_eV": 0.0, "lengths_Å": {"C270–H269": 3.85, "Ge23–C270": 1.97, "Ge24–H269": 1.54}, "stiff_vibrations_per_cm": [1452, 1453, 2053, 3036, 3131, 3134], "bonded_neighbours_Å": {"Ge23": "C270 1.97, Si55 2.44, Si54 2.44, Si27 2.54", "Ge24": "H269 1.54, Si55 2.41, Si56 2.43, Si28 2.53", "H269": "Ge24 1.54", "C270": "H273 1.09, H272 1.09, H271 1.09, Ge23 1.97"}, "loewdin_charges_e": {"Ge23": 0.26, "Ge24": 0.05, "H269": -0.02, "C270": -0.67, "mean of all atoms": 0.04}, "moments_muB": {"cell": 0.0, "Si22": 0.15, "Si7": -0.13, "Si8": 0.11}, "gap_eV": {"r²SCAN+rVV10": 0.39, "HSE06-D3(BJ)": 0.68}, "band_edges_from_the_vacuum_eV": {"r²SCAN+rVV10": {"highest_filled": -5.0, "lowest_empty": -4.61}, "HSE06-D3(BJ)": {"highest_filled": -5.1, "lowest_empty": -4.42}}, "dipole_e_Å": -0.2}, {"state": "the path's start", "is": "a minimum", "energy_eV": 0.0, "lengths_Å": {"C270–H269": 3.85, "Ge23–C270": 1.97, "Ge24–H269": 1.54}}, {"state": "saddle 1", "is": "a saddle", "energy_eV": 1.88, "lengths_Å": {"C270–H269": 4.45, "Ge23–C270": 2.58, "Ge24–H269": 1.54}, "angles_deg": {"Ge23–C270–H269": 63, "Ge24–H269–C270": 94}, "imaginary_wavenumber_per_cm": 447, "stiff_vibrations_per_cm": [1347, 1386, 2046, 3094, 3281, 3298], "bonded_neighbours_Å": {"Ge23": "Si55 2.44, Si54 2.45, Si27 2.81", "Ge24": "H269 1.54, Si55 2.42, Si56 2.43, Si28 2.54", "H269": "Ge24 1.54", "C270": "H273 1.08, H272 1.08, H271 1.08"}, "loewdin_charges_e": {"Ge23": -0.04, "Ge24": 0.05, "H269": -0.02, "C270": -0.54, "mean of all atoms": 0.04}, "gap_eV": {"r²SCAN+rVV10": 0.28, "HSE06-D3(BJ)": 0.49}, "dipole_e_Å": -0.15}, {"state": "intermediate 1", "is": "a minimum", "energy_eV": -0.26, "lengths_Å": {"C270–H269": 5.85, "Ge23–C270": 4.99, "Ge24–H269": 1.54}, "other_bonds_since_the_reactants": "Si19–C270 formed"}, {"state": "intermediate 2", "is": "a minimum", "lengths_Å": {"C270–H269": 4.25, "Ge23–C270": 6.15, "Ge24–H269": 1.54}, "stiff_vibrations_per_cm": [1442, 1445, 2043, 3019, 3101, 3116], "bonded_neighbours_Å": {"Ge23": "Si55 2.49, Si54 2.50, Si27 2.62", "Ge24": "H269 1.54, Si55 2.42, Si56 2.43, Si28 2.54", "H269": "Ge24 1.54", "C270": "H271 1.09, H272 1.09, H273 1.09, Si20 1.88"}, "loewdin_charges_e": {"Ge23": -0.14, "Ge24": 0.06, "H269": -0.02, "C270": -0.72, "mean of all atoms": 0.04}, "moments_muB": {"cell": 0.0, "Si16": -0.53, "Si3": 0.21, "Si4": 0.19}, "gap_eV": {"r²SCAN+rVV10": 0.24, "HSE06-D3(BJ)": 0.47}, "dipole_e_Å": -0.13, "other_bonds_since_the_reactants": "Si20–C270 formed"}, {"state": "saddle 2", "is": "a saddle", "energy_eV": 2.44, "lengths_Å": {"C270–H269": 1.54, "Ge23–C270": 4.81, "Ge24–H269": 1.74}, "angles_deg": {"Ge23–C270–H269": 54, "Ge24–H269–C270": 133}, "imaginary_wavenumber_per_cm": 1149, "stiff_vibrations_per_cm": [1314, 1341, 1372, 3066, 3248, 3277], "bonded_neighbours_Å": {"Ge23": "Si55 2.49, Si54 2.49, Si27 2.64", "Ge24": "H269 1.74, Si55 2.42, Si56 2.43, Si28 2.63", "H269": "Ge24 1.74", "C270": "H273 1.08, H272 1.08, H271 1.08"}, "loewdin_charges_e": {"Ge23": -0.15, "Ge24": 0.04, "H269": 0.06, "C270": -0.53, "mean of all atoms": 0.04}, "gap_eV": {"r²SCAN+rVV10": 0.22, "HSE06-D3(BJ)": 0.36}, "dipole_e_Å": -0.13}, {"state": "the path's end", "is": "a minimum", "energy_eV": 1.11, "lengths_Å": {"C270–H269": 1.09, "Ge23–C270": 4.38, "Ge24–H269": 2.8}, "stiff_vibrations_per_cm": [1318, 1333, 1544, 1550, 3004, 3096, 3128, 3155], "bonded_neighbours_Å": {"Ge23": "Si55 2.48, Si54 2.51, Si27 2.64", "Ge24": "Si55 2.40, Si56 2.41, Si28 2.57", "H269": "C270 1.09", "C270": "H271 1.09, H272 1.09, H273 1.09, H269 1.09"}, "loewdin_charges_e": {"Ge23": -0.12, "Ge24": 0.16, "H269": 0.19, "C270": -0.63, "mean of all atoms": 0.04}, "moments_muB": {"cell": 0.0, "Si7": -0.24, "Si8": 0.2}, "gap_eV": {"r²SCAN+rVV10": 0.4, "HSE06-D3(BJ)": 0.65}, "dipole_e_Å": -0.3}, {"state": "the surface after the step", "is": "a minimum", "bonded_neighbours_Å": {"Ge23": "Si55 2.40, Si54 2.41, Si27 2.56", "Ge24": "Si55 2.48, Si56 2.50, Si28 2.64"}, "loewdin_charges_e": {"Ge23": 0.13, "Ge24": -0.11, "mean of all atoms": 0.04}, "moments_muB": {"cell": 0.0, "Si6": -0.29, "Si5": 0.23, "Si8": 0.23, "Si7": -0.2}, "gap_eV": {"r²SCAN+rVV10": 0.39, "HSE06-D3(BJ)": 0.64}, "band_edges_from_the_vacuum_eV": {"r²SCAN+rVV10": {"highest_filled": -5.07, "lowest_empty": -4.68}, "HSE06-D3(BJ)": {"highest_filled": -5.17, "lowest_empty": -4.53}}, "dipole_e_Å": -0.37, "other_bonds_since_the_reactants": "Si10–Si69 and Si12–Si71 formed, and Si1–Si57, Si9–Si69 and Si11–Si71 parted"}, {"state": "the leaving gas", "is": "a molecule of CH₄", "lengths_Å": {"C270–H269": 1.09}, "bonded_neighbours_Å": {"H269": "C270 1.09", "C270": "H272 1.09, H269 1.09, H273 1.09, H271 1.09"}, "loewdin_charges_e": {"H269": 0.21, "C270": -0.65, "mean of all atoms": 0.04}, "homo_lumo_gap_eV": {"r²SCAN+rVV10": 9.74, "HSE06-D3(BJ)": 10.18}}]}, "structures": {"about": "Positions in Å of the reacting groups and the atoms that hold them, with the vacuum along +z. The slab is periodic in its plane, so two bonded atoms may be printed a cell apart. The minima and saddles are r²SCAN+rVV10's.", "the path's start": "Ge23 7.69 10.60 13.80; Ge24 11.54 10.47 13.73; Si27 7.76 13.13 13.59; Si28 11.49 13.00 13.59; Si54 5.77 9.82 12.51; Si55 9.58 9.79 12.49; Si56 13.55 9.83 12.53; H269 11.51 10.00 15.19; C270 7.69 9.90 15.64; H271 8.59 10.22 16.15; H272 6.82 10.28 16.17; H273 7.65 8.81 15.61", "saddle 1": "Ge23 7.68 10.21 13.98; Ge24 11.52 10.46 13.72; Si27 7.74 13.00 13.68; Si28 11.50 13.00 13.59; Si54 5.79 9.79 12.48; Si55 9.56 9.77 12.47; Si56 13.55 9.83 12.54; H269 11.48 9.99 15.18; C270 7.69 7.72 14.67; H271 8.64 7.71 15.19; H272 6.77 7.69 15.24; H273 7.66 7.78 13.60", "saddle 2": "Ge23 7.71 10.40 14.12; Ge24 11.53 10.38 13.69; Si27 7.72 12.99 13.63; Si28 11.50 13.01 13.65; Si54 5.86 9.81 12.56; Si55 9.50 9.78 12.51; Si56 13.57 9.82 12.50; H269 11.54 9.09 14.88; C270 11.54 7.56 14.77; H271 12.48 7.43 15.29; H272 10.60 7.43 15.29; H273 11.54 7.70 13.70", "the path's end": "Ge23 7.72 10.43 14.13; Ge24 11.54 10.68 13.40; Si27 7.74 13.02 13.65; Si28 11.47 13.24 13.58; Si54 5.87 9.81 12.55; Si55 9.49 9.78 12.51; Si56 13.60 9.80 12.54; H269 11.21 9.91 16.07; C270 11.25 8.82 16.15; H271 12.15 8.54 16.69; H272 10.37 8.48 16.69; H273 11.26 8.36 15.17"}, "notes_on_the_results": {"doubts": ["Each slab's structure was made without spin, and wasn't made again where a single point found a lower state, to keep the steps buckled. ", "By the surface after the step, Si10–Si69 and Si12–Si71 formed, and Si1–Si57, Si9–Si69 and Si11–Si71 parted too. The equation doesn't show that, and the energies include it.", "The barrier counts from intermediate 2, in which a bond has already changed, and which lies 0.29 eV below the surface from which the reaction energy counts.", "The single point of intermediate 1, whose energy is the one used, lies 0.08 eV below the run that made its structure, so the two are probably in different electronic states.", "The single point of the path's end has a force of 0.17 eV/Å, where the run that made its structure had 0.03. That run had no spin, and the single point has moments.", "The single point of the surface after the step has a force of 0.28 eV/Å, where the run that made its structure had 0.03. That run had no spin, and the single point has moments."]}, "run_times": ["relaxations with the learned potential PET-MAD and D3(BJ) (273 atoms): 123 s on 8 vCPUs (Intel Xeon).", "r²SCAN+rVV10 relaxation in our DFT code, with the learned potential PET-MAD choosing the steps, 7 runs (268 to 273 atoms): 191 to 1,218 s each on 16 vCPUs (AMD EPYC, Intel Xeon).", "a run of our DFT code that needed more memory, 15 runs (268 to 273 atoms): 196 to 1,962 s each on 16 vCPUs (AMD EPYC, Intel Xeon).", "r²SCAN+rVV10 single point in our DFT code, with a search for lower electronic states, 13 runs (268 to 273 atoms): 496 to 5,086 s each on 32 vCPUs (AMD EPYC, AMD EPYC 9755, Intel Xeon).", "search for the step's paths with the learned potential PET-MAD and D3(BJ) (273 atoms): 4,417 s on 16 vCPUs (AMD EPYC).", "r²SCAN+rVV10 search for saddles and their ends in our DFT code, with the learned potential PET-MAD choosing the steps (273 atoms): 9,095 s on 16 vCPUs (Intel Xeon).", "r²SCAN+rVV10 relaxation of a molecule in our DFT code, with the learned potential PET-MAD choosing the steps (5 atoms): 38 s on 8 vCPUs (Intel Xeon).", "r²SCAN+rVV10 single point of a molecule in our DFT code, with a search for lower electronic states (5 atoms): 38 s on 8 vCPUs (Intel Xeon).", "rev-vdW-DF2 single point of a molecule in our DFT code, with a search for lower electronic states (5 atoms): 32 s on 8 vCPUs (Intel Xeon).", "RPBE single point of a molecule in our DFT code, with a search for lower electronic states (5 atoms): 14 s on 8 vCPUs (Intel Xeon).", "HSE06-D3(BJ) single point of a molecule in our DFT code, with a search for lower electronic states (5 atoms): 33 s on 8 vCPUs (Intel Xeon).", "rev-vdW-DF2 single point in our DFT code, with a search for lower electronic states (273 atoms): 370 s on 32 vCPUs (Intel Xeon).", "RPBE single point in our DFT code, with a search for lower electronic states (273 atoms): 486 s on 16 vCPUs (AMD EPYC).", "HSE06-D3(BJ) single point in our DFT code, with a search for lower electronic states (273 atoms): 99 s on one H100.", "rev-vdW-DF2 single points on 5 structures in our DFT code, with a search for lower electronic states (273 atoms): 3,546 s on 32 vCPUs (Intel Xeon).", "RPBE single points on 5 structures in our DFT code, with a search for lower electronic states (273 atoms): 2,096 s on 16 vCPUs (AMD EPYC).", "HSE06-D3(BJ) single points on 5 structures in our DFT code, with a search for lower electronic states (273 atoms): 474 s on one H100.", "r²SCAN+rVV10 force constants by finite differences in our DFT code, 6 runs (268 to 273 atoms): 1,250 to 5,708 s each on 16 vCPUs (AMD EPYC, Intel Xeon).", "r²SCAN+rVV10 force constants by finite differences in our DFT code (5 atoms): 85 s on 8 vCPUs (AMD EPYC 9755)."]}